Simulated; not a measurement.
{"formula": "Fe2Ni3Pd3", "space_group": "Pmmm", "property": "magnetic moments under pressure", "method": {"name": "r²SCAN, from cells of slightly less and more volume with the shape and atoms relaxed, at 0 K", "program": "dft", "known_error": "In our tests of r²SCAN on three strongly magnetic metals, the net moment's fall with pressure was within 12% of the measured one in two of them, but three times too small in YFe₂, and in 29 crystals whose d ln m/d ln V was 1 or more, another meta-GGA found no magnetic order in half, and typically differed by a factor of two in the rest."}, "notes": ["The remaining notes are on the crystal's structure and ground state.", "r²SCAN puts the magnetic metals Cr, Fe and Co too low in energy beside many of their compounds, so one that has been made can seem unstable, most of all where that element is among its competing phases.", "r²SCAN can give a metal moments that are too large, or that the real one lacks, and can choose the wrong order."], "structure": {"cell": {"a": 3.659, "b": 3.737, "c": 7.425}, "sites": [["Fe", "2q", 0, 0, 0.2392], ["Ni", "1b", 0.5, 0, 0], ["Ni", "1e", 0, 0.5, 0], ["Ni", "1g", 0, 0.5, 0.5], ["Pd", "1d", 0.5, 0, 0.5], ["Pd", "2t", 0.5, 0.5, 0.241]], "relaxed_in": "r²SCAN", "starting_structure": "a calculated one from the Alexandria database"}, "values": {"log_moment_slope_with_log_volume": 0.36, "hydrostatic_bulk_modulus_GPa": 195}, "ground_state": {"method": "r²SCAN", "program": "dft", "energy_above_hull_meV_per_atom": 41, "magnetic_order": "ferromagnetic"}, "notes_on_the_results": {"notes": ["With 2% less and more volume (steps of 0.02 in ln V), and the shape and atoms relaxed, in the same magnetic order, the pressure changes by +4.09 and −3.71 GPa, which is a bulk modulus of 195 GPa. Each 1% of volume changes a by 0.32%, b by 0.32% and c by 0.36%.", "The integral of the spin density's size, which is 1.42 μB per atom, changes by −0.76% when squeezed and by +0.69% when stretched, so d ln m/d ln V is 0.36. The net moment changes by −0.060 and +0.053 μB per formula unit."]}, "run_times": {"this_property": ["r²SCAN relaxation in a fixed cell, 6 runs (8 atoms, 900 k-points, spin-polarised): from 37 s (2 steps) to 89 s (3 steps) on 16 vCPUs (Intel Xeon), summing to 5.6 min."]}}